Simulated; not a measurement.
{"formula": "YMnO3", "space_group": "P6_3/mmc", "property": "phonon spectrum", "method": {"name": "harmonic phonons by finite displacements in r²SCAN+U", "program": "Our DFT code for the forces and phonopy 4.13 for the dynamical matrices, with our own scripts for the force constants, their interpolation and the sums", "known_error": "In our tests of r²SCAN, 11 of 136 crystals with a measured structure had an imaginary mode, and in 7 crystals whose lowest mode was at 20i to 73i cm⁻¹, VASP's lay within 9 cm⁻¹ of it. Those tests had phonopy's usual interpolation, and not this one, which hasn't been tested against measurement. It's least sure for the softest sound waves, which it can make too stiff or too soft, above all in layers, chains or molecules."}, "notes": ["The force constants are from frozen waves at 6 distinct wavevectors, on a superlattice that is at least 7 Å across.", "Its magnetic state has less symmetry than its space group, as has any distortion that comes with it, which can split modes, and where it makes two kinds of one named point, the softer is listed.", "The LO–TO splitting is from Born charges and ε∞ found by perturbation theory in our DFT code with PBEsol+U, on the crystal as relaxed in PBEsol+U, with a U of 3.9 eV on Mn, so the longitudinal modes and the highest frequency are less sure than the rest.", "The zone's boundary is listed only where a wave doubles the cell.", "A negative frequency is an imaginary one.", "The remaining notes are on the crystal's structure and ground state.", "A real form can lie above another if it is made at high pressure or temperature. DFT can also misrank two forms, as r²SCAN puts rutile above anatase, and hcp Co above bcc.", "In our tests on oxides, the gap in r²SCAN with a U missed measured ones by 0.5 eV on average, and was about as often too wide as too narrow.", "r²SCAN+U can choose the wrong magnetic order, or give one to a crystal that really has none."], "caution": "Some of these results are doubtful; see the notes after them.", "structure": {"cell": {"a": 3.582, "c": 11.252}, "sites": [["Y", "2a", 0, 0, 0], ["Mn", "2c", "1/3", "2/3", 0.25], ["O", "2b", 0, 0, 0.25], ["O", "4f", "1/3", "2/3", 0.0846]], "relaxed_in": "r²SCAN+U (U = 1.7 eV on Mn)", "starting_structure": "a calculated one from the Materials Project"}, "values": {"has_imaginary_modes": true, "most_imaginary_frequency_cm-1": -126, "most_imaginary_at": "M", "highest_frequency_cm-1": 774, "optical_frequencies_at_gamma_cm-1": [102, 106, 106, 137, 139, 155, 157, 163, 190, 215, 218, 225, 227, 360, 361, 385, 386, 397, 414, 431, 433, 447, 449, 547, 687, 699, 774], "frequencies_at_zone_boundary_cm-1": {"M": [-126, 28, 115, 137, 164, 176, 178, 209, 238, 251, 258, 288, 312, 317, 322, 328, 384, 397, 402, 420, 436, 437, 441, 477, 501, 521, 625, 627, 640, 643], "L": [-91, -91, 112, 112, 169, 169, 201, 201, 248, 248, 252, 252, 317, 317, 325, 325, 399, 399, 403, 403, 437, 437, 466, 466, 514, 514, 625, 625, 648, 648], "A": [65, 65, 65, 65, 102, 102, 151, 151, 153, 153, 205, 205, 220, 220, 223, 223, 371, 371, 372, 372, 406, 406, 441, 441, 443, 443, 693, 693, 769, 769]}, "dispersion_cm-1": {"(ζ, 0, 0)": {"ζ = 0": [0, 0, 0, 102, 106, 106, 137, 139, 157, 162, 163, 190, 215, 218, 225, 327, 360, 361, 386, 397, 414, 431, 433, 447, 449, 545, 547, 687, 699, 774], "ζ = 1/4*": [-45, 93, 99, 121, 134, 145, 155, 167, 180, 226, 229, 238, 278, 286, 327, 338, 350, 377, 378, 407, 417, 434, 440, 446, 477, 535, 580, 653, 674, 701], "ζ = 1/2": [-126, 28, 115, 137, 164, 176, 178, 209, 238, 251, 258, 288, 312, 317, 322, 328, 384, 397, 402, 420, 436, 437, 441, 477, 501, 521, 625, 627, 640, 643]}, "(ζ, ζ, 0)": {"ζ = 0": [0, 0, 0, 102, 106, 106, 137, 139, 155, 163, 163, 190, 215, 218, 227, 325, 360, 361, 385, 397, 414, 431, 433, 447, 449, 545, 547, 687, 699, 774], "ζ = 1/3*": [-133, -58, 196, 196, 208, 212, 212, 214, 232, 242, 244, 247, 297, 297, 364, 370, 400, 401, 410, 413, 413, 423, 481, 485, 486, 499, 617, 618, 635, 635], "ζ = 1/2": [-126, 28, 115, 137, 164, 176, 178, 209, 238, 251, 258, 288, 312, 317, 322, 328, 384, 397, 402, 420, 436, 437, 441, 477, 501, 521, 625, 627, 640, 643]}, "(0, 0, ζ)": {"ζ = 0": [0, 0, 0, 106, 106, 137, 139, 155, 157, 163, 190, 204, 215, 218, 225, 227, 360, 361, 385, 386, 397, 414, 431, 433, 447, 449, 687, 699, 739, 774], "ζ = 1/4*": [34, 34, 53, 92, 92, 142, 143, 145, 154, 156, 198, 205, 216, 220, 223, 226, 363, 364, 381, 382, 400, 412, 434, 436, 445, 447, 690, 696, 752, 774], "ζ = 1/2": [65, 65, 65, 65, 102, 102, 151, 151, 153, 153, 205, 205, 220, 220, 223, 223, 371, 371, 372, 372, 406, 406, 441, 441, 443, 443, 693, 693, 769, 769]}}, "density_of_states": {"bin_width_cm-1": 40, "percent_of_modes": [1, 2, 3, 7, 9, 8, 8, 6, 6, 9, 11, 7, 5, 1, 1, 6, 5, 1, 0, 0], "percent_imaginary": 4.1}, "mean_frequency_cm-1": null, "zero_point_energy_meV_per_atom": null, "vibrational_entropy_J_per_K_mol_atoms": null, "isochoric_heat_capacity_J_per_K_mol_atoms": null}, "measured": ["Measured on YMnO3 (Pnma): highest zone-centre phonon 617.3 cm⁻¹ (powder, polarized micro-Raman at room temperature)."], "ground_state": {"method": "r²SCAN+U", "program": "our DFT code", "energy_above_hull_meV_per_atom": 22, "magnetic_order": "antiferromagnetic"}, "notes_on_the_results": {"notes": ["For the interpolation, each force constant, apart from the dipoles' part, which is summed by Ewald's method, is shared among its pair's periodic images, with weights that fall as the seventh power of their distance, and the shares are then adjusted to meet Born and Huang's conditions of rotational invariance and zero stress. That leaves the modes at the superlattice's own wavevectors as they were calculated.", "There are imaginary modes at 4 of the 6 wavevectors that were calculated. The lowest calculated mode is 126i cm⁻¹ at M. It has 67% of its kinetic energy on Y and 33% on O, and moves the atoms mostly along c. O moves furthest. So the crystal would distort at 0 K, unless zero-point motion prevents it. Heat can make such a structure stable, which harmonic phonons can't show.", "The optical frequencies at Γ are without the shift of the longitudinal modes, which takes none above the highest.", "The sums over the modes don't count as values, since they need every mode to be real. With every imaginary mode, which is 4.1% of all, taken as a real one of the same size, the sums over the zone give a mean frequency of 339 cm⁻¹, a zero-point energy of 63.1 meV per atom, and at 298 K an entropy of 19.9 and a heat capacity of 19.6 J/(K·mol of atoms).", "The forces are those of its calculated antiferromagnetic order at 0 K.", "The dispersion's lines are in the reciprocal axes of the conventional cell, and run from Γ up to the wave that doubles the primitive cell. A point with * is interpolated, which is least sure for the lowest branches, and can make a real mode imaginary, or an imaginary one real. At ζ = 0 the longitudinal modes have their shift for that direction. On a superlattice under 10 Å across, a low mode with * can be off by half or more, as one was in our test of HfVGe. A mode with * that lies below the lowest calculated one may be the interpolation's own error. The moments make some equivalent directions unlike. Each line is only one of those, and its indices don't say which.", "The remaining notes are on the crystal's structure and ground state.", "The crystal lies 22 meV per atom above another structure of this formula, a measured one (COD 2011820) in space group P6_3cm.", "In its magnetic order, a distortion strains the crystal by up to 0.3%, which is averaged out in the structure that is given."]}, "run_times": {"this_property": ["Our DFT code, r²SCAN+U single point, 47 runs (spin-polarised): from 15 s (20 atoms, 96 k-points) to 1.8 min (40 atoms, 48 k-points) on 16 vCPUs (AMD EPYC), summing to 46 min.", "Our DFT code, PBEsol+U single point, 5 runs (20 atoms, spin-polarised): from 9 s (24 k-points, light settings) to 36 s (162 k-points) on 4 vCPUs (AMD EPYC), summing to 92 s.", "Our DFT code, PBEsol+U search for the lowest filling of the orbitals, 2 runs (20 atoms, 18 k-points, spin-polarised, light settings): 10 s each on 4 vCPUs (AMD EPYC).", "Our DFT code, PBEsol+U relaxation (20 atoms, 72 k-points, spin-polarised, 6 steps): 29 s on 16 vCPUs (AMD EPYC).", "Our DFT code, PBEsol+U single point with band energies, 2 runs (20 atoms, 162 k-points, spin-polarised): 15 s (bands at 8 k-points) and 21 s (bands at 78 k-points) on 16 vCPUs (AMD EPYC).", "Our DFT code, PBEsol+U DFPT permittivity and Born charges with their ground state (20 atoms, 135 k-points, 960-point k-mesh for the field's response in a reduced basis, spin-polarised): 6.9 min on 32 vCPUs (AMD EPYC).", "phonopy, phonon spectrum and thermal properties from given force constants (10 atoms): 3 s on 4 vCPUs (AMD EPYC).", "phonopy, phonon spectrum and thermal properties from given force constants (10 atoms): 11 s on 1 vCPU (Intel Xeon).", "phonopy, phonon density of states from given force constants (10 atoms): 4 s on 1 vCPU (Intel Xeon).", "phonopy, phonon dispersion from given force constants (10 atoms): 1 s on 1 vCPU (Intel Xeon).", "Together these used 16 vCPU-hours."]}}